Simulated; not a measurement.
{"formula": "Sr3Sn2Si2", "space_group": "Immm", "property": "relaxed structure and formation energy", "method": {"name": "r²SCAN", "program": "dft", "known_error": "On alloys and other crystals with few anions or none in our tests, it missed measured formation enthalpies by 0.05 eV per atom and volumes by 1.5% on average. Its competing phases and elements may have used any of our builds. Put on one zero, their energies agreed within 0.13 meV per atom in nine of ten, but about one magnetic run in fifty ended in another state."}, "notes": ["A learned potential took the relaxation's first steps, and DFT finished it. No distortion of lower symmetry was looked for, except any that an order of spins or orbitals brings, so the crystal may be unstable against one.", "The values with spin–orbit coupling rest on a further run, with no atom moved. All the others leave it out.", "The hull is built from a list of measured and predicted phases of these elements, in the same method. Most of those were relaxed by a learned potential and then loosely by DFT, which in a few left the potential's cell as it was.", "The states at the Fermi level are averaged over about 0.1 eV.", "A label such as Sr1 counts that element's sites, in the structure's order.", "The formation energy is relative to fcc Sr (ferromagnetic in r²SCAN, unlike the real metal; the moments lower that metal by about 8 meV per Sr atom), grey Sn and diamond Si.", "Our list of phases has no other structure of this formula, so none was compared.", "r²SCAN puts grey tin, the reference for Sn, about 0.1 eV per atom too far below white tin, the metal (against the real difference in Mehl et al., arXiv:2010.07168). So a metal's formation energy can be about 0.1 eV too high for each Sn atom, as our fit to measured intermetallics also finds, with a wide scatter. That changes its energy above the hull only where elemental Sn is a competing phase."], "values": {"formation_energy_eV_per_atom": -0.547, "energy_above_hull_meV_per_atom": 89, "cohesive_energy_eV_per_atom": 3.58, "band_gap_eV": 0.0, "states_at_fermi_level_per_eV_per_atom": 0.51, "unenhanced_sommerfeld_coefficient_mJ_per_K2_per_mol_of_atoms": 1.21, "density_g_per_cm3": 4.44, "volume_Å3_per_atom": 29.71, "magnetic_order": "none", "formation_energy_with_spin_orbit_eV_per_atom": -0.547, "band_gap_with_spin_orbit_eV": 0.0, "states_at_fermi_level_with_spin_orbit_per_eV_per_atom": 0.51, "dimensions_of_bonding": 3, "is_polar": false, "nearest_neighbours_Å": {"Si–Si": 2.39, "Sn–Si": 2.68, "Sr–Si": 3.35}, "neighbours": {"Sr1": "8 Si at 3.50 Å, 4 Sn at 3.68 Å and 4 Sr at 4.10 Å", "Sr2": "2 Si at 3.35 Å, 5 Sn (4 at 3.37 and 1 at 3.47 Å) and 8 Sr (2 at 4.10, 4 at 4.28 and 2 at 4.37 Å)", "Sn": "2 Si at 2.68 Å (109° apart) and 7 Sr (4 at 3.37, 1 at 3.47 and 2 at 3.68 Å)", "Si": "1 Si at 2.39 Å, 2 Sn at 2.68 Å and 6 Sr (2 at 3.35 and 4 at 3.50 Å)"}, "lowest_mixture_of_other_formulas": [{"formula": "SrSn", "space_group": "Cmcm", "share_of_atoms": 0.571, "formation_energy_eV_per_atom": -0.795, "structure_is_from": "the Materials Project"}, {"formula": "SrSi2", "space_group": "P4_132", "share_of_atoms": 0.429, "formation_energy_eV_per_atom": -0.424, "structure_is_from": "the Materials Project"}], "energy_above_that_mixture_meV_per_atom": 89}, "structure": {"cell": {"a": 4.373, "b": 4.913, "c": 19.358}, "sites": [["Sr", "2a", 0, 0, 0], ["Sr", "4j", 0.5, 0, 0.1791], ["Sn", "4j", 0.5, 0, 0.3583], ["Si", "4i", 0, 0, 0.4383]], "relaxed_in": "r²SCAN", "before_relaxation": {"source": "a calculated one from the Alexandria database", "space_group": "Immm", "cell": {"a": 4.399, "b": 4.903, "c": 19.465}, "sites": [["Sr", "2a", 0, 0, 0], ["Sr", "4j", 0.5, 0, 0.1794], ["Sn", "4j", 0.5, 0, 0.3579], ["Si", "4i", 0, 0, 0.4387]]}}, "notes_on_the_results": {"notes": ["No moments survive from a start with parallel spins."]}, "run_times": {"relaxation_and_ground_state": ["The learned potential PET-MAD, first guess at the structure, which DFT may not use (7 atoms): 11 s on 4 vCPUs (Intel Xeon).", "r²SCAN single point, 4 runs (7 atoms): from 11 s (48 k-points, spin-polarised) to 25 s (480 k-points) on 4 vCPUs (Intel Xeon), summing to 65 s.", "r²SCAN relaxation (7 atoms, 240 k-points, 5 steps): 9 s on 16 vCPUs (Intel Xeon).", "r²SCAN single point with band energies (7 atoms, 200 k-points, bands at 220 k-points): 7 s on 16 vCPUs (AMD EPYC).", "r²SCAN single point with density of states (7 atoms, 144 k-points, 1,152-point k-mesh for the density of states): 7 s on 16 vCPUs (AMD EPYC).", "r²SCAN+SOC single point with density of states (7 atoms, 144 k-points, 1,152-point k-mesh for the density of states): 20 s on 16 vCPUs (AMD EPYC).", "Together these used 17 vCPU-minutes."]}}